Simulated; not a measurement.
{"film": "amorphous In–Ga–Zn oxide (In:Ga:Zn = 3:2:1)", "defect": "two H in an oxygen vacancy", "method": "Plane-wave PAW DFT in VASP 6.6.1, with the potentials In_d, Ga_d_GW, Zn, O and H, at 450 eV, in a periodic amorphous cell of about 72 metal atoms, made self-consistent at the one k-point (¼, ¼, ¼). Each run begins with a rough one in PBEsol, which in a charged cell gives a BRMIX warning, as it starts from neutral atoms. Every run is a single point at a structure that r²SCAN relaxed in our DFT code, in a cell that a learned potential had quenched. A defect's structure is a minimum from a search about one site. It needn't be the lowest there, nor its charge the stable one. The cell has one defect for about 100 O, and a uniform background cancels any charge. Its O are matched to the perfect film's by the least movement, which also names any vacant site, and a distance from the defect is from the nearest of that site and its H. r²SCAN and LAK are meta-GGAs, and HSE06 is a screened hybrid. A quadrupole coupling, as NMR sees it, is C_Q = eQV_zz/h, where V_zz is the largest principal value in size of the electric field gradient at the nucleus, with the atoms at rest and no spin. η is that tensor's asymmetry, from 0 to 1, and near 1 the sign of C_Q means little. Q is 2.85783 for ²H, −25.58 for ¹⁷O, 772 for ¹¹⁵In, 107 for ⁷¹Ga and 122 for ⁶⁷Zn, in mb (Pyykkö, Mol. Phys. 116, 1328, 2018), the last good to 8%. The cores are frozen, so their polarisation is left out. The atoms described are any H, any hydroxyl's O, the nearest metal to any H on metal and, where electrons are trapped, the nearby metal or pair of metals whose spheres gain most s electrons in r²SCAN. Beside an H, those must also match the metals that hold the electrons in our DFT code. If that leaves no O or no metal, the most changed one is added, which is that within 4 Å whose 1s level the defect moves most, up or down. In, Ga and Zn count as bonded to O within 2.65, 2.35 and 2.5 Å, and to H within 2.45, 2.2 and 2.25, and H to O within 1.3.", "film's_making": "The film is modelled by 8 cubic, periodic and stoichiometric cells of 174 atoms, with no surface and no hydrogen of their own. A learned potential cooled each from a melt, at 10 K/ps from 1,900 to 700 K, at no pressure. r²SCAN relaxed the cells to zero pressure, though a cube keeps a shear stress of about 1 GPa, and aged them: it put a vacancy (neutral, and +2) or a proton at each O, or a hydride beside each metal atom, relaxed, undid that and relaxed again, and kept any form that was over 0.04 eV lower with no O–O or metal–metal bond. A wider search can still find lower ones. A sputtered or ALD film isn't made so, and its structure may differ.", "known_errors": "Against PySCF's r²SCAN with all electrons in 11 small molecules, the gradients at In, Ga and Zn were on average 10 to 12% too small with the usual potentials, and 2 to 4% with semicore ones, which free the next s and p shells. With either they were about 4% too small at O, and 3% too large at H. In four cells of amorphous InGaZnO₄, semicore potentials raised In's by 10%, Ga's by 9% and Zn's by 4%. No value here is corrected for that. In five defects' cells with the usual potentials, a cutoff of 600 eV or four k-points moved an element's in r²SCAN by under 1% on average. No larger cell was tried, and no second code has repeated a film.", "lab_check": "Against seven measured couplings of Zn, Ga and O in crystalline oxides and hydroxides, r²SCAN's median miss was 20%, which misses our bar of 15%, LAK's 20% and HSE06's 18%. r²SCAN's were 20 to 26% too small at three Ga, 43% at the one Zn, and up to 17% too large at three O. With semicore potentials, which we tried afterwards, its median miss was 18%. We found none at In or H, or in a film.", "series": "Quadrupole couplings: pairs of H in oxygen vacancies in amorphous In–Ga–Zn oxide (In:Ga:Zn = 3:2:1)", "cell": {"name": "cell 6, site 150", "atoms_with_no_defect": "In36 Ga24 Zn12 O102", "side_Å": 13.09, "film's_density_g/cm³": 6.15}, "charge": "0", "hydrogen_is": "two H on metals", "metals_about_the_vacant_site_in_the_perfect_film": "InGaZn", "atoms_within_4_Å_of_the_defect_or_described_below,_by_their_numbers_in_this_cell,_xyz_in_Å": "the vacant site: 0.61 -0.54 -0.23; H 173: 0.00 0.00 0.00; H 174: 1.40 -0.94 -1.75; Zn 64: 2.14 -1.65 -0.62; Ga 59: -0.08 0.40 -1.56; In 5: 1.32 0.84 1.36; O 128: 1.05 1.24 -2.79; O 86: 2.73 -0.69 1.03; O 171: -2.35 0.24 0.81; O 94: 1.29 2.18 -0.18; O 106: -0.97 -2.60 -0.17; O 153: -1.14 -0.90 -2.40; O 115: -0.09 0.03 2.74; O 137: 2.57 -1.54 -4.15; O 162: -1.33 1.89 -1.51; O 141: 0.65 -3.38 -2.85; Ga 44: -2.24 -1.59 0.72; O 93: 4.16 -1.66 -1.15; Ga 49: 4.00 -1.89 -2.99; Ga 47: -1.69 0.99 2.39; Ga 46: -1.04 -2.74 -2.41; In 29: 2.11 0.60 -4.43; O 124: 2.23 -3.51 -0.07; In 11: -0.50 3.26 -0.01; O 88: 3.83 0.84 -3.10; In 7: 2.73 2.15 -1.73; O 165: -0.77 2.55 2.07; Ga 38: 1.61 -3.11 -4.38; O 117: 0.72 -2.86 2.63; In 19: 0.18 -4.00 1.00; Zn 66: 2.55 -2.24 2.43; O 168: 3.72 -3.76 -2.82; In 35: -3.38 1.80 -0.32; In 25: 1.79 -4.77 -1.75; O 105: -2.10 -1.91 2.65; Ga 45: -0.42 -1.71 3.48; In 34: 4.75 -0.04 0.03", "nuclei": [{"nucleus": "²H of atom 173", "is": "an H on metal", "neighbours_(and_how_many_O_each_metal_has)": "Ga at 1.61 Å (3 O), In at 2.07 Å (4 O); nearest O at 2.50 and 2.54 Å", "C_Q_MHz": {"r²SCAN": 0.069, "LAK": 0.071, "HSE06": 0.07}, "η": {"r²SCAN": 0.24, "LAK": 0.24, "HSE06": 0.24}}, {"nucleus": "²H of atom 174", "is": "an H on metal", "neighbours_(and_how_many_O_each_metal_has)": "Zn at 1.53 Å (3 O), Ga at 2.00 Å (3 O); nearest O at 2.44 and 2.62 Å", "C_Q_MHz": {"r²SCAN": 0.079, "LAK": 0.082, "HSE06": 0.08}, "η": {"r²SCAN": 0.19, "LAK": 0.19, "HSE06": 0.2}}, {"nucleus": "¹⁷O of atom 86", "is": "the most changed O within 4 Å", "neighbours_(and_how_many_O_each_metal_has)": "Zn at 2.00 Å (3 O), Zn at 2.10 Å (4 O), In at 2.10 Å (4 O), In at 2.35 Å (5 O)", "from_the_defect_Å": 2.47, "in_the_perfect_film": "Zn at 2.06 Å (4 O), Zn at 2.12 Å (4 O), In at 2.13 Å (5 O), In at 2.28 Å (5 O), In at 2.51 Å (6 O)", "moved_from_there_Å": 0.33, "in_the_perfect_film_in_r²SCAN": {"C_Q_MHz": -1.28, "η": 0.93}, "C_Q_MHz": {"r²SCAN": 1.06, "LAK": 1.01, "HSE06": 1.12}, "η": {"r²SCAN": 0.91, "LAK": 0.83, "HSE06": 0.95}}, {"nucleus": "⁷¹Ga of atom 59", "is": "the nearest metal to an H on metal", "neighbours": "O at 1.87, 1.87 and 1.95 Å; H at 1.61 and 2.00 Å; nearest metal Zn at 3.17 Å", "from_the_defect_Å": 1.61, "in_the_perfect_film": "O at 1.82, 1.85, 1.86 and 1.88 Å; nearest metal Zn at 3.25 Å", "moved_from_there_Å": 0.07, "in_the_perfect_film_in_r²SCAN": {"C_Q_MHz": 15.1, "η": 0.95}, "C_Q_MHz": {"r²SCAN": -17.5, "LAK": -17.6, "HSE06": -17.8}, "η": {"r²SCAN": 0.3, "LAK": 0.32, "HSE06": 0.33}}, {"nucleus": "⁶⁷Zn of atom 64", "is": "the nearest metal to an H on metal", "neighbours": "O at 1.94, 2.00 and 2.09 Å; H at 1.53 Å; nearest metal Ga at 3.02 Å", "from_the_defect_Å": 1.53, "in_the_perfect_film": "O at 1.88, 1.93, 1.98 and 2.12 Å; nearest metal In at 3.05 Å", "moved_from_there_Å": 0.19, "in_the_perfect_film_in_r²SCAN": {"C_Q_MHz": 29.8, "η": 0.82}, "C_Q_MHz": {"r²SCAN": -31.5, "LAK": -31.7, "HSE06": -32.7}, "η": {"r²SCAN": 0.79, "LAK": 0.8, "HSE06": 0.76}}], "other_atoms_within_4_Å": {"columns": "the atom (and its neighbours), its distance from the defect in Å, C_Q in MHz in the perfect film in r²SCAN, the same here in r²SCAN, LAK and HSE06, and η here in r²SCAN", "rows": ["In 5 (4 O and 1 H, was 5 O) 2.07 196 -180 -178 -190 0.43", "O 128 (In2Ga) 2.44 5.03 4.77 4.50 4.98 0.65", "O 171 (InGa2) 2.49 5.21 5.88 5.56 6.07 0.58", "O 94 (In3) 2.54 5.51 5.74 5.32 5.95 0.08", "O 106 (InGa2, was In2Ga2) 2.60 3.87 4.32 4.10 4.43 0.60", "O 153 (InGa2) 2.62 5.60 5.87 5.43 6.15 0.37", "O 115 (In2Ga2) 2.74 2.38 2.39 2.24 2.48 0.48", "O 137 (InGa2) 2.74 5.04 5.25 4.88 5.48 0.12", "O 162 (In3Ga) 2.76 2.72 2.01 1.93 2.07 0.73", "O 141 (InGa2) 2.78 4.90 5.93 5.57 6.13 0.44", "Ga 44 (4 O) 2.84 -21.2 20.4 20.4 21.1 0.86", "O 93 (In2GaZn, was InGaZn) 2.92 3.79 3.47 3.29 3.62 0.92", "Ga 49 (4 O) 3.03 -12.5 21.1 21.1 21.5 0.34", "Ga 47 (4 O) 3.09 -17.8 -18.0 -18.0 -18.7 0.46", "Ga 46 (5 O) 3.10 -24.1 24.6 25.0 25.2 0.93", "In 29 (5 O) 3.17 -280 -245 -242 -260 0.75", "O 124 (In3Zn) 3.18 3.32 2.21 2.06 2.38 0.86", "In 11 (6 O) 3.30 -254 -227 -227 -238 0.94", "O 88 (In2Ga) 3.30 4.69 -4.18 -3.96 -4.33 0.90", "In 7 (5 O) 3.36 -90 -80 -78 -84 0.91", "O 165 (In2Ga) 3.37 5.11 4.65 4.44 4.81 0.32", "Ga 38 (4 O) 3.42 19.8 19.5 19.4 19.9 0.17", "O 117 (InGaZn) 3.69 5.34 4.87 4.49 5.08 0.67", "In 19 (6 O) 3.70 279 235 233 245 0.93", "Zn 66 (4 O) 3.70 -21.5 -19.1 -19.4 -19.9 0.63", "O 168 (In2Ga) 3.81 4.12 4.68 4.47 4.84 0.31", "In 35 (6 O) 3.84 -200 -197 -196 -208 0.71", "In 25 (6 O) 3.85 178 162 161 168 0.64", "O 105 (Ga3) 3.88 6.12 6.17 5.88 6.27 0.16", "Ga 45 (4 O) 3.90 18.9 21.7 21.9 22.6 0.67", "In 34 (5 O) 3.91 -213 -154 -152 -162 0.19"]}, "run_times": ["r²SCAN ground state, with core levels and field gradients, in VASP, 2 runs (174 to 175 atoms): 574 to 901 s each on 16 vCPUs (AMD EPYC, Intel Xeon).", "LAK ground state, with core levels and field gradients, in VASP (175 atoms): 1,407 s on 16 vCPUs (AMD EPYC).", "HSE06 ground state, with core levels and field gradients, in VASP (175 atoms): 4,989 s on 16 vCPUs (Intel Xeon)."]}